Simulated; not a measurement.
{"formula": "La3InO6", "space_group": "Cmc2_1", "property": "spin–orbit splittings at the band edges", "method": {"name": "r²SCAN with spin–orbit coupling", "program": "dft", "known_error": "In our tests on 11 semiconductors with no atom heavier than tellurium, r²SCAN's split-off energies were typically 5% under the measured ones (in Carrier and Wei, arXiv:cond-mat/0403409), while its gaps are usually too narrow, and its spin splittings have had only one test against measurement (Sakano et al., arXiv:1205.3005)."}, "notes": ["The bands, and so the gap, were made self-consistent with spin–orbit coupling, with no atom moved.", "Coordinates of k are in the reciprocal axes of the conventional cell.", "The remaining notes are on the crystal's structure and ground state.", "The gap in r²SCAN is typically 20 to 30% too narrow, by our tests."], "values": {"r²SCAN_gap_without_the_coupling_eV": 3.29, "r²SCAN_gap_with_the_coupling_eV": 3.26, "valence_top_at": "near k = (0.04, 0.54, 0)", "conduction_bottom_at": "Γ", "valence_spin_splitting_meV": 55, "conduction_spin_splitting_meV": 0, "conduction_spin_splitting_coefficient_α_eV_Å": "under 0.05"}, "structure": {"cell": {"a": 9.466, "b": 11.902, "c": 5.842}, "sites": [["La", "4a", 0, 0.1034, 0], ["La", "8b", 0.1958, 0.3934, 0.0432], ["In", "4a", 0, 0.314, 0.5678], ["O", "4a", 0, 0.2823, 0.2256], ["O", "4a", 0, 0.4681, 0.734], ["O", "8b", 0.1594, 0.0135, 0.2732], ["O", "8b", 0.1595, 0.2365, 0.7569]], "relaxed_in": "r²SCAN", "starting_structure": "a calculated one from the Alexandria database"}, "ground_state": {"method": "r²SCAN", "program": "dft", "energy_above_hull_meV_per_atom": 29, "magnetic_order": "none"}, "notes_on_the_results": {"notes": ["Without the coupling, neither edge is a threefold level that lies clear of the other bands, so no split-off energy is given.", "Spins at the valence edge: the band's two branches lie 55 meV apart, with their spins along [1 0 0]. The edge is a valley away from the k-points at which time reversal makes them meet, so it has no linear coefficient. Of such points the band comes nearest to the edge at the zone-boundary point k = (0.5, 0.5, 0), 26 meV lower, near which its branches part by 2αk, with α of 0.17 eV Å roughly along [3 −1 0] and next to nothing across it.", "Spins at the conduction edge: the band's two branches lie within 1 meV of each other. Near Γ they have no splitting that is linear in k, or one with a coefficient under 0.05 eV Å."]}, "run_times": {"this_property": ["r²SCAN+SOC single point with band energies (20 atoms, 32 k-points, with a search for the band edges over many further k-points): 3.0 min on 16 vCPUs (AMD EPYC)."]}}